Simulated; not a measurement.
{"formula": "C12H14I2N2Zn", "space_group": "C2/c", "property": "relaxed structure and formation energy", "method": {"name": "r²SCAN+rVV10", "program": "dft", "known_error": "On molecular and organic crystals with hydrogen in our tests, none with a Hubbard U, it put 14 formation energies 0.1 eV per atom below their measured enthalpies, and made volumes 5% too small, on average. Its competing phases and elements may have used any of our builds. Put on one zero, their energies agreed within 0.13 meV per atom in nine of ten, but about one magnetic run in fifty ended in another state."}, "notes": ["The values with spin–orbit coupling rest on a further run, with no atom moved. All the others leave it out.", "The hull is built from a list of measured and predicted phases of these elements, in the same method. Most of those were relaxed by a learned potential and then loosely by DFT, which in a few left the potential's cell as it was.", "The formation energy leaves out zero-point energy, which matters with so much hydrogen, and in our tests those of compounds rich in N–H bonds lay 0.06 to 0.19 eV per atom below their measured enthalpies.", "The cohesive energy is relative to free atoms, and not to free molecules.", "An organic compound can lie far above the hull and still keep, since its bonds change only over high barriers.", "The groups are judged by their atoms' distances, and leave out bonds to metals.", "A label such as H1 counts that element's sites, in the structure's order.", "The formation energy is relative to N₂ molecules, H₂ molecules, hcp Zn, graphite and solid I₂.", "Our list of phases has no other structure of this formula, so none was compared.", "In a crystal of molecules, the gap in r²SCAN+rVV10 was typically 35 to 45% narrower than by G₀W₀ in our tests."], "structure": {"cell": {"a": 24.411, "b": 5.007, "c": 13.075, "beta": 115.04}, "sites": [["N", "8f", 0.062, 0.1889, 0.2168], ["H", "8f", 0.0433, 0.2325, 0.1324], ["H", "8f", 0.0691, 0.3662, 0.2592], ["H", "8f", 0.0824, 0.206, 0.6017], ["H", "8f", 0.1631, 0.2637, 0.4027], ["H", "8f", 0.1757, 0.4762, 0.6625], ["H", "8f", 0.2366, 0.1225, 0.1566], ["H", "8f", 0.2572, 0.0045, 0.9631], ["Zn", "4e", 0, 0.969, 0.25], ["C", "8f", 0.1177, 0.0447, 0.2488], ["C", "8f", 0.1209, 0.1628, 0.6808], ["C", "8f", 0.1666, 0.1025, 0.3504], ["C", "8f", 0.1734, 0.3136, 0.7153], ["C", "8f", 0.2191, 0.0487, 0.8838], ["C", "8f", 0.2226, 0.258, 0.8169], ["I", "8f", 0.0591, 0.3169, 0.928]], "relaxed_in": "r²SCAN+rVV10", "before_relaxation": {"source": "a measured one from the Crystallography Open Database", "space_group": "C2/c", "cell": {"a": 25.073, "b": 5.147, "c": 13.296, "beta": 115.64}, "sites": [["N", "8f", 0.0605, 0.1739, 0.2204], ["H", "8f", 0.0452, 0.214, 0.1474], ["H", "8f", 0.0668, 0.3234, 0.259], ["H", "8f", 0.0881, 0.192, 0.617], ["H", "8f", 0.1613, 0.2306, 0.3968], ["H", "8f", 0.1757, 0.4239, 0.6723], ["H", "8f", 0.2456, 0.17, 0.1646], ["H", "8f", 0.2491, 0.0016, 0.9486], ["Zn", "4e", 0, 0.9508, 0.25], ["C", "8f", 0.1165, 0.0414, 0.2522], ["C", "8f", 0.1203, 0.1536, 0.6841], ["C", "8f", 0.164, 0.0995, 0.3511], ["C", "8f", 0.1728, 0.2916, 0.7174], ["C", "8f", 0.2164, 0.0402, 0.8822], ["C", "8f", 0.2196, 0.2358, 0.8141], ["I", "8f", 0.0569, 0.3238, 0.9273]]}}, "values": {"formation_energy_eV_per_atom": -0.148, "energy_above_hull_meV_per_atom": 130, "cohesive_energy_eV_per_atom": 4.64, "band_gap_eV": 4.08, "gap_is_direct": false, "least_direct_gap_eV": 4.26, "density_g_per_cm3": 2.32, "volume_Å3_per_atom": 11.68, "magnetic_order": "none", "formation_energy_with_spin_orbit_eV_per_atom": -0.146, "band_gap_with_spin_orbit_eV": 4.06, "least_direct_gap_with_spin_orbit_eV": 4.11, "covalent_groups_of_non_metals_per_formula_unit": {"C6H7N": 2}, "dimensions_of_bonding": 0, "is_polar": false, "nearest_neighbours_Å": {"N–H": 1.02, "H–C": 1.08, "C–C": 1.39, "N–Zn": 2.06, "Zn–I": 2.59}, "neighbours": {"N": "2 H at 1.02 Å (107° apart), 1 C at 1.44 Å and 1 Zn at 2.06 Å (C–N–Zn 111°)", "H1 and H2": "1 N at 1.02 Å, facing 1 I at 2.81 to 2.89 Å (N–H···I 149 to 150°)", "H3, H4, H5, H6 and H7": "1 C at 1.08 to 1.09 Å", "Zn": "2 N at 2.06 Å (115° apart) and 2 I at 2.59 Å [ZnN₂I₂ tetrahedron, angles 107 to 115°]", "C1": "2 C at 1.39 Å and 1 N at 1.44 Å", "C2, C3, C4, C5 and C6": "1 H at 1.08 to 1.09 Å and 2 C at 1.39 Å (C–C–C 119 to 121°)", "I": "1 Zn at 2.59 Å"}, "lowest_mixture_of_other_formulas": [{"formula": "Zn(NH3)2I2", "space_group": "Fmm2", "share_of_atoms": 0.355, "formation_energy_eV_per_atom": -0.549, "structure_is_from": "our own calculations"}, {"formula": "CH4", "space_group": "I-43m", "share_of_atoms": 0.323, "formation_energy_eV_per_atom": -0.258, "structure_is_from": "the Materials Project"}, {"formula": "C", "share_of_atoms": 0.323}], "energy_above_that_mixture_meV_per_atom": 130}, "measured": ["Measured at an unlisted temperature: a = 25.073 Å, b = 5.147 Å, c = 13.296 Å and β = 115.64° (Rademeyer, Acta Crystallographica E, 2004; COD 2203813). The relaxed volume is 6.4% smaller. In the measured cell, the relaxed fractional coordinates put every atom but H within 0.14 Å of its measured place, and every H within 0.32 Å. A measured place of H is often rough, above all where it was found with X-rays, which hardly see H and put it too near the atom that it is bonded to."], "notes_on_the_results": {"notes": ["DFT reaches this structure both by itself and after a learned potential has taken the relaxation's first steps. No distortion of lower symmetry was looked for, except any that an order of spins or orbitals brings, so the crystal may be unstable against one.", "Its volume ends 6% smaller than in the measured structure from which it began. The calculation leaves out thermal and zero-point expansion.", "The strongest bonds, judged by their lengths, form separate ZnC₁₂N₂H₁₄I₂ groups, and the shortest contact between those is H–H at 2.33 Å. Between atoms other than H it is C–C at 3.42 Å.", "No moments survive from a start with parallel spins.", "The band gap is indirect, from a point near k = (0, 0.43, 0) to Γ. The least direct gap lies at a point near k = (0.08, 0.4, 0.08). Here k is in the reciprocal axes of the conventional cell."]}, "run_times": {"relaxation_and_ground_state": ["The learned potential PET-MAD, first guess at the structure, which DFT may not use (62 atoms): 44 s on 4 vCPUs (AMD EPYC).", "r²SCAN+rVV10 single point, 3 runs (62 atoms, 15 k-points): from 7 s to 28 s (spin-polarised) on 16 vCPUs, summing to 47 s.", "r²SCAN+rVV10 relaxation, 4 runs (62 atoms): from 23 s (15 k-points, 5 steps) to 31 s (60 k-points, 2 steps) on 16 vCPUs (Intel Xeon), summing to 1.9 min.", "r²SCAN+rVV10 single point with band energies, 2 runs (62 atoms, 15 k-points): 19 s (bands at 14 k-points) and 34 s (bands at 43 k-points) on 16 vCPUs (Intel Xeon).", "r²SCAN+rVV10+SOC single point with band energies (62 atoms, 15 k-points, bands at 12 k-points): 35 s on 16 vCPUs (AMD EPYC).", "Together these used 69 vCPU-minutes."]}}